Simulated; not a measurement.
{"formula": "W2Mn3Fe", "space_group": "P6_3/mmc", "property": "phonon-limited electrical resistivity", "method": {"name": "An attempt at harmonic phonons and their coupling to the electrons by linear response in r²SCAN, without spin–orbit coupling, and then at the Boltzmann equation, whose result our own script scales to the converged plasma energy", "program": "dft", "known_error": "In our tests it gave 0.35 to 1.6 times the measured resistivities of 37 compounds, and typically 0.85 times."}, "notes": ["Its metals are perfectly ordered here, and a real alloy of them may not be. The resistivity is the ordered model's. Scattering by disorder is left out, and can far outweigh the phonons', so the disordered alloy's may be many times higher.", "Spin–orbit coupling is left out, which may matter with W.", "The remaining notes are on the crystal's structure and ground state.", "r²SCAN puts the magnetic metals Cr, Fe and Co too low in energy beside many of their compounds, so one that has been made can seem unstable, most of all where that element is among its competing phases.", "A non-collinear magnetic order, of which none was calculated, may be lower.", "r²SCAN can give a metal moments that are too large, or that the real one lacks, and can choose the wrong order."], "caution": "Some of these results are doubtful; see the notes after them.", "structure": {"cell": {"a": 4.795, "c": 7.83}, "sites": [["W", "4f", "1/3", "2/3", 0.0647], ["Mn", "6h", 0.8301, 0.6602, 0.25], ["Fe", "2a", 0, 0, 0]], "relaxed_in": "r²SCAN", "starting_structure": "a calculated one from the Open Quantum Materials Database"}, "values": {"resistivity_300K_microohm_cm": null}, "ground_state": {"method": "r²SCAN", "program": "dft", "energy_above_hull_meV_per_atom": 118, "magnetic_order": "antiferromagnetic", "kind_of_order_is_decided_in_this_method": false}, "notes_on_the_results": {"notes": ["No value is given. The ground state has moments, which a run in PBEsol didn't keep, and this calculation is of the crystal without them.", "The run's numbers follow all the same. They may be far off.", "The DFT code relaxed the crystal again in r²SCAN, where its volume is 7.5% smaller and its cell's proportions change by 3%. Linear response gave its harmonic phonons and their coupling to the electrons, on a mesh that stands for a supercell 14 Å wide. The electrons' smearing of 0.4 eV, with which the phonons were calculated, can hide a weak charge-density wave. For the sums over the Fermi surface, the phonons and their coupling were interpolated onto a much denser mesh.", "By the Boltzmann equation, phonons give a perfect crystal 55.7 μΩ cm at 300 K, as the inverse of its mean conductivity. It is 49.9 in the plane of a and b, and 72.4 along c.", "Carriers, in r²SCAN: a plasma energy of 3.23 eV, 0.84 states per eV per atom at the Fermi level, and a root mean square speed of 0.24 × 10⁶ m/s. The plasma energy is a root mean square over directions. It is 3.39 in the plane of a and b, and 2.88 along c.", "Scattering: λ = 0.57, and λ_tr = 0.53 with each collision counted by how much it turns the current. Half of λ_tr comes from phonons under 21.9 meV. The lifetime, by Drude's formula, is 8.44 fs.", "In μΩ cm, the resistivity is 1207 λ_tr over the square of the plasma energy in eV, times 0.93 for how fully 300 K excites the phonons, and times 0.97 for the rest: the current favours the states that scatter least, and the bands change within kT of the Fermi level. With only the temperature and the phonons' excitation changed, as in Ziman's formula, it rises by 0.383% per K at 300 K, and falls to 6.68 μΩ cm at 77 K, where that formula errs high. Half of the resistivity at 77 K comes from phonons under 16.3 meV.", "The mean free path, weighted by the current, is 3.20 nm. A square wire 8 nm wide along a, the best of three directions at right angles, would have 64.8 μΩ cm, if its walls scatter every electron diffusely. Wires in other directions may differ: in our two tests on cubic metals, they gave up to 7% more in NiAl, and about twice as much in ReO₃.", "By Drude's formula, the resistivity is scaled from the plasma energy on the Fermi surface's mesh to the converged one. The mean free path isn't scaled, and its change with the mesh isn't given. With an eighth of the points on the mesh for the Fermi surface, the resistivity comes out within 1%, and the wire's differs by 1%. The full mesh's density of states is within 3% of the converged one. The phonons' own mesh wasn't refined. At q = (0.5, 0, 0) and q = (0.5, 0, 0.5) in the reciprocal axes of the cell that is given, where a distortion would double the primitive cell, the phonons are merely interpolated, so an instability there could be missed.", "The remaining notes are on the crystal's structure and ground state.", "The magnetic order is undecided, since the lowest states are too close to rank with confidence.", "In its magnetic order, a distortion strains the crystal by up to 0.9% and shifts atoms by up to 0.09 Å, which is averaged out in the structure that is given."]}, "run_times": {"this_property": ["r²SCAN single point, 2 runs (12 atoms): 24 s (75 k-points) and 62 s (847 k-points) on 4 vCPUs (Intel Xeon).", "r²SCAN relaxation (12 atoms, 320 k-points, 7 steps): 8 s on 16 vCPUs (Intel Xeon).", "r²SCAN DFPT electron–phonon coupling with its ground state, Boltzmann resistivity and Eliashberg equations (12 atoms, 144 k-points, 18-point q-mesh, 3,888-point fine k- and q-mesh): 12 min on 60 vCPUs (Intel Xeon).", "Together these used 12 vCPU-hours."]}}